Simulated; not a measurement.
{"formula": "Fr2Np3O8(TeO3)2", "space_group": "P-1", "property": "magnetic ground state among collinear orders", "method": {"name": "r²SCAN", "program": "dft", "known_error": "On compounds of Ce, Yb and the actinides in our tests, it told rightly whether a magnet has a net moment or is an antiferromagnet in 29 of 41, and gave moments to 30 of 43 that have no magnetic order."}, "notes": ["The moments are spins alone, and a site's is that within a sphere whose radius is about 0.4 of its atom's shortest bond.", "A label such as Np1 counts that element's sites, in the structure's order.", "The values with spin–orbit coupling rest on a further run, with no atom moved and the spins started along c. All the others leave it out. A small change in an actinide's spin doesn't show that the coupling matters little.", "Nearly all the compounds of Fr from which the hull is built are copies of like elements' compounds, so a missing competing phase is likelier than usual.", "A partly filled 5f shell has several states in r²SCAN, and a calculation can end in one that is up to 0.1 eV per atom above the lowest, with another gap and another ranking of the magnetic orders.", "The moments on neptunium are the spins alone, without the orbital moment, which opposes the spin and is usually as large or larger. The real moments on neptunium, and their order, may be quite different, or they may vanish.", "r²SCAN puts the filled 5f levels of neptunium too high and the empty ones too low, so the real gap may be much wider than r²SCAN's, as it was by 1.5 to 2 eV in our tests of three dioxides.", "With spin–orbit coupling a gap in r²SCAN is usually too narrow, so it needn't be nearer the real one than the gap without."], "caution": "Some of these results are doubtful; see the notes after them.", "structure": {"cell": {"a": 6.944, "b": 7.833, "c": 8.739, "alpha": 111.94, "beta": 98.76, "gamma": 99.8}, "sites": [["Fr", "2i", 0.2925, 0.6402, 0.1888], ["Np", "1a", 0, 0, 0], ["Np", "2i", 0.4041, 0.817, 0.7749], ["Te", "2i", 0.1404, 0.3211, 0.4622], ["O", "2i", 0.0259, 0.7581, 0.7554], ["O", "2i", 0.0417, 0.1704, 0.9092], ["O", "2i", 0.2018, 0.5808, 0.5083], ["O", "2i", 0.319, 0.993, 0.0308], ["O", "2i", 0.3625, 0.2607, 0.3788], ["O", "2i", 0.3749, -0.0076, 0.6953], ["O", "2i", 0.4145, 0.6276, 0.8427]], "relaxed_in": "r²SCAN", "starting_structure": "a guess, made by putting other elements into another crystal's structure, with its cell estimated from like compounds, by learned potentials and a fit to DFT's volumes"}, "values": {"magnetic_order": "antiferromagnetic", "kind_of_order_is_decided_in_this_method": true, "net_moment_μB_per_formula_unit": 0.0, "site_moments_μB": {"Np1": [0.83, -0.83], "Np2": [0.8, -0.8], "O2": [0.04, -0.04], "O6": [0.04, -0.04], "O7": [0.04, -0.04]}, "with_spin_orbit": {"sizes_of_spin_moments_μB": {"Np": 0.75}}, "without_it_on_the_same_k_points": {"sizes_of_spin_moments_μB": {"Np": 0.81}}, "list_of_orders": [{"order": "the ground state's order (spins opposed in all of the Np2–Np2 pairs at 3.76 Å, none of the Np1–Np2 pairs at 3.84 Å, all at 4.05 Å, none of the Np2–Np2 pairs at 5.99 Å and all at 6.64 Å)", "energy_meV_per_magnetic_atom": -2.2}, {"order": "spins opposed in all of the Np2–Np2 pairs at 3.76 Å, none of the Np1–Np2 pairs at 3.84 Å, all at 4.05 Å, none of the Np2–Np2 pairs at 5.99 Å and none at 6.64 Å", "energy_meV_per_magnetic_atom": -2.2}, {"order": "spins opposed in all of the Np2–Np2 pairs at 3.76 Å, none of the Np1–Np2 pairs at 3.84 Å, all at 4.05 Å, all of the Np2–Np2 pairs at 5.99 Å and all at 6.64 Å", "energy_meV_per_magnetic_atom": -2.2}, {"order": "parallel spins", "energy_meV_per_magnetic_atom": 0}]}, "ground_state": {"method": "r²SCAN", "program": "dft", "energy_above_hull_meV_per_atom": 0}, "notes_on_the_results": {"notes": ["By their coarse meshes of k-points, the list's energies can be several meV off.", "Spins are opposed in all of the Np2–Np2 pairs at 3.76 Å and in none of the Np1–Np2 pairs at 3.84 Å. The spins form alternating (1 −1 0) layers, 1.0 to 2.3 Å apart.", "This is the lowest state found from 18 collinear starts. The list's distances and energies, per Np, are from rougher runs with fewer k-points, on the structure relaxed from parallel spins. With the full k-points, and relaxed only where that promised a gain, this state lies 2.1 meV per Np below parallel spins. Relaxing this order promised next to no gain, so its structure is the one to which the parallel start relaxed. The list leaves out further states, from −2.2 up.", "The ground state's band edges weren't searched for again with spin–orbit coupling, so its gap with that may be too wide."]}}